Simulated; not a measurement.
{"formula": "NiIr2Te4", "space_group": "Fd-3m", "property": "optical response and colour of a metal", "method": {"name": "r²SCAN", "program": "dft", "known_error": "In our tests on 21 metals, its reflectance near 633 nm missed the measured one by 4 percentage points in the median, but by 19 to 28 in copper, TiN and AuAl₂, and in an earlier test by 38 in VN."}, "notes": ["The spectrum is that of independent particles, without local fields or spin–orbit coupling. The free electrons' damping isn't calculated, but taken as 0.1 eV. The transitions between bands are smeared by 0.1 eV, and their lifetimes, which would smooth peaks and dips, are left out.", "A reflectance is a flat surface's at normal incidence, and the colour is that of its mirror reflection in daylight. They and ε are means over polarisations. The film is free-standing and has that mean ε, and the sunlight is AM1.5G. The sphere is far smaller than the wavelength, and a value for a range is a mean over photon energy.", "The lowest plasmon is taken as the first energy at which ε₁ rises through zero with an ε₂ under 2, or under 5 if that zero is sharp. The strongest peak of energy loss can lie far higher. Over 8 eV ε₁ often grazes zero, so the plasmon can be many eV wide, and another zero could have counted. Its energy hasn't been tested against measurement."], "values": {"unscreened_plasma_energy_of_free_electrons_eV": 1.73, "lowest_plasmon_eV": 19.24, "interband_onset_eV": null, "reflectance_percent": {"450 nm": 46, "550 nm": 47, "633 nm": 43, "650 nm": 44}, "permittivity_at_633_nm": {"ε1": 8.4, "ε2": 15}, "interband_ε2": {"0.5 eV": 77, "0.75 eV": 61, "1 eV": 20, "1.25 eV": 9.6, "1.5 eV": 11, "2 eV": 14, "3 eV": 14, "5 eV": 9.5}, "colour_CIELAB": {"L*": 73, "a*": -4, "b*": 0, "C*": 4}, "sunlight_absorbed_by_an_opaque_piece_percent": 51, "daylight_through_a_10_nm_film_percent": 26, "absorption_of_a_small_sphere_in_water_um2_per_um3": {"400 to 700 nm": 13, "700 to 1350 nm": 7.6}, "mean_interband_ε2_from_800_to_2500_nm": 34}, "structure": {"origin_choice": 2, "cell": {"a": 10.88}, "sites": [["Ir", "16c", 0, 0, 0], ["Ni", "8b", 0.375, 0.375, 0.375], ["Te", "32e", 0.2441, 0.2441, 0.2441]], "relaxed_in": "r²SCAN", "starting_structure": "a guess, made by putting other elements into a known structure and scaling its cell"}, "ground_state": {"method": "r²SCAN", "program": "dft", "energy_above_hull_meV_per_atom": 2, "magnetic_order": "none"}, "notes_on_the_results": {"notes": ["The mean ε₁ first rises through zero at 0.17 eV, but with an ε₂ of 54 that is too damped to count as a plasmon. The lowest zero that is sharp, or has little loss, is the plasmon at 19.24 eV.", "Up to 8 eV, the mean ε₂ of the transitions between bands has local peaks of 91 at 0.6 eV, 18 at 2.3 eV and 12 at 5.4 eV. It is already over 1 at 0.3 eV, the lowest energy that is looked at, so no onset is given. A clear window, in which it stays under 1 just above the plasmon, is looked for only where the plasmon lies under 5 eV.", "Between 0.5 and 5 eV, a small sphere of it in water absorbs with its most prominent peak at 3.75 eV, where its cross-section for each volume is 45 μm² per μm³ and ε is 0.01 + 7.1i. The sphere's plasmon needs ε₁ near −3.5 and a small ε₂."]}, "run_times": {"this_property": ["r²SCAN single point with independent-particle optics (14 atoms, 6×6×6 k-mesh, 238 bands, k·p interpolation between the k-points): 2.3 min on 4 vCPUs (Intel Xeon)."]}}